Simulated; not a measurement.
{"formula": "Ru2O5", "space_group": "C2/m", "property": "orbital make-up of the electronic states", "method": {"name": "r²SCAN, with Löwdin's projections of the states", "program": "our DFT code", "known_error": "In our tests on 61 crystals, our DFT code and VASP agreed within 0.05 eV on a centre and 1 point on a share nine times in ten, but another choice of orbitals often changes a share by 10 to 60% of itself, and typically moves a centre by 0.1 eV, or by 0.3 for an early metal's d and 0.7 for a metal's p."}, "notes": ["Our DFT code projects the states on free atoms' orbitals, made orthogonal by Löwdin's method, and our own script averages over energy, so counts and shares are approximate.", "A shell's centre is the mean energy of the middle 80% of its filled states, over all its element's atoms, and its marks are the means around their 10% and 90% points. Its count includes its share of the bonds, so a formally empty shell has one too.", "What a shell has below the lowest energy that is counted, as in the 2s bands of N, O and F, is left out, so its count can be short.", "Energies are from the valence-band top, and states are counted down to −12 eV. A shell may have gaps between its marks, so its centre is a mean and needn't be a level. Weight in a distant band can pull a mark far out, and the centre too.", "The shares of the highest filled and the lowest empty state are means over any states that are degenerate with them. Those within 0.3 eV can differ, since a flatter band nearby can outweigh that state.", "The rest of the states lies in shells that aren't named, such as most elements' outer s, or in no orbital, as between the atoms. Most metals' empty p shells aren't projected on, so their neighbours' counts and shares take in part of that weight.", "The remaining notes are on the crystal's structure and ground state.", "r²SCAN can choose the wrong magnetic order, or give one to a crystal that really has none."], "caution": "The crystal's structure or ground state is in some doubt; see the notes after the results.", "structure": {"cell": {"a": 9.386, "b": 3.858, "c": 6.118, "beta": 128.14}, "sites": [["Ru", "4i", 0.087, 0, 0.8009], ["O", "2a", 0, 0, 0], ["O", "4i", 0.141, 0, 0.5435], ["O", "4i", 0.3558, 0, 0.1358]], "relaxed_in": "r²SCAN", "starting_structure": "a calculated one from the Open Quantum Materials Database"}, "values": {"filled_shells": {"Ru 4d": {"electrons_per_atom": 5.6, "centre_eV": -4.45, "lower_mark_eV": -7.5, "upper_mark_eV": -0.8}, "O 2p": {"electrons_per_atom": 4.7, "centre_eV": -4.16, "lower_mark_eV": -7.2, "upper_mark_eV": -1.5}}, "shares_within_0.3_eV_of_the_valence_band_top_percent": {"O 2p": 52, "Ru 4d": 46, "the rest": 2}, "shares_within_0.3_eV_of_the_conduction_band_bottom_percent": {"Ru 4d": 61, "O 2p": 35, "the rest": 5}, "shares_of_the_highest_filled_state_percent": {"O 2p": 53, "Ru 4d": 45, "the rest": 2}, "shares_of_the_lowest_empty_state_percent": {"Ru 4d": 63, "O 2p": 32, "the rest": 5}}, "ground_state": {"method": "r²SCAN", "program": "our DFT code", "energy_above_hull_meV_per_atom": 91, "magnetic_order": "antiferromagnetic"}, "notes_on_the_results": {"notes": ["The remaining notes are on the crystal's structure and ground state.", "The crystal's relaxation began in space group P-1 with 7 atoms in the primitive cell, and ended within 0.03 Å of the higher symmetry of space group C2/m.", "The crystal lies 91 meV per atom above another structure of this formula, one from Alexandria in space group C2/c.", "Without a U, the gap in r²SCAN of a compound with moments on an open d shell can be several times too narrow.", "The ground state leaves out spin–orbit coupling, which is strong on Ru, and can change or remove the moments, and with them the order and any gap."]}, "run_times": {"this_property": ["Our DFT code, r²SCAN single point with density of states (7 atoms, 9×9×9 k-mesh, 17×17×17 k-mesh for the density of states, spin-polarised): 92 s on 16 vCPUs (AMD EPYC)."]}}